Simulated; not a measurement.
{"series": "AlH(CH3)2* + Ti(CH3)Cl3* → AlH(CH3)2Cl* + Ti(CH3)Cl2*, on the clean faces of conductors", "what_changes": "the face", "about": "These values are gathered from the members' own records, and the series may have further members that aren't given here. A pair of members is compared in the methods that have both. The methods disagree on it if two put it in opposite orders, each by more than any stated margin, and it's otherwise too close to tell if one is within that margin. Signs are counted likewise. A percentage is null where the mean size is within the margin. Agreement between methods doesn't show that they're right.", "quantities": [{"quantity": "the reaction's energy, in eV", "methods_and_checks": ["Plane-wave PAW DFT. rev-vdW-DF2 made the structures and vibrations, from starts that learned potentials proposed, and r²SCAN+rVV10, optB88-vdW and RPBE are single points on those structures. optB88-vdW is close kin to rev-vdW-DF2, so their agreement shows little, and RPBE has no dispersion, so it binds large fragments too weakly. A star marks what is adsorbed. Each fragment is alone in its cell on a clean face, where a film that grows is crowded and rough. Energies are electronic, with no zero-point energy unless they say so. Against 9 binding energies of H, O and small molecules on Ru, Rh and Ir, derived from measurements, the mean absolute error was 0.33 eV (29% of the mean size) in rev-vdW-DF2, 0.49 (43%) in r²SCAN+rVV10, 0.33 (29%) in optB88-vdW and 0.29 (25%) in RPBE. In rev-vdW-DF2, all of them were too strong. RPBE's error is mostly that of NH₃ and two alkanes, which it binds too weakly or not at all. In rev-vdW-DF2, 7 differences between them of over 0.2 eV (0.61 on average) were 25% off, and 100% had the right sign. So rev-vdW-DF2 missed our pass mark (0.2 eV and 25%, with differences under 50% off and 85% right in sign). Trends between faces are barely tested. No measured case had a halogen, a precursor or a large ligand, or was on Mo or a compound. In all 26 whole reactions that were checked against tabulated enthalpies (of metal halides, carbonyls and RuO₄), all four methods put the way from the gaseous precursor to the film too far uphill, by a mean 1.6 to 1.9 eV a molecule (47% to 57% of the mean size). Their spread doesn't show this error, and how it's shared among the steps is unknown."], "members": [{"member": "Al₃Ti(110)", "note": "Ti(CH3)Cl2* has a moment in r²SCAN+rVV10 that differs from rev-vdW-DF2's by over 2 μB, so that energy may include the slab's own magnetism.", "rev-vdW-DF2": 0.28, "r²SCAN+rVV10": 0.18, "optB88-vdW": 0.28, "RPBE": 0.29}, {"member": "γ-TiAl(110)", "note": "AlH(CH3)2Cl* is 0.19 eV higher in rev-vdW-DF2 in the lowest pose found with no bond past the usual limit. Ti(CH3)Cl2* has a moment, but r²SCAN+rVV10 would make the whole slab a magnet. So that method ran without spin, and its energy includes rev-vdW-DF2's change with spin, of -0.01 eV. Ti(CH3)Cl2* has a moment in RPBE that differs from rev-vdW-DF2's by over 2 μB, so that energy may include the slab's own magnetism.", "rev-vdW-DF2": 0.36, "r²SCAN+rVV10": 0.34, "optB88-vdW": 0.37, "RPBE": 0.29}], "agreement": {"margin": 0.05, "all methods but RPBE": {"on_each_member's_sign": {"agree": 2, "disagree": 0}, "on_each_pair's_order": {"agree": 1, "disagree": 0}}, "all methods": {"on_each_member's_sign": {"agree": 2, "disagree": 0}, "on_each_pair's_order": {"agree": 0, "disagree": 0, "too_close_to_tell": 1}}, "r²SCAN+rVV10 against rev-vdW-DF2": {"on_each_member's_sign": {"agree": 2, "disagree": 0}, "on_each_pair's_order": {"agree": 1, "disagree": 0}, "mean_difference": -0.06, "mean_absolute_difference_as_percent_of_the_mean_size": 18.8, "mean_absolute_difference_in_changes_between_members_as_percent_of_their_mean_size": 100.0}, "optB88-vdW against rev-vdW-DF2": {"on_each_member's_sign": {"agree": 2, "disagree": 0}, "on_each_pair's_order": {"agree": 1, "disagree": 0}, "mean_difference": 0.005, "mean_absolute_difference_as_percent_of_the_mean_size": 1.6, "mean_absolute_difference_in_changes_between_members_as_percent_of_their_mean_size": 12.5}, "RPBE against rev-vdW-DF2": {"on_each_member's_sign": {"agree": 2, "disagree": 0}, "on_each_pair's_order": {"agree": 0, "disagree": 0, "too_close_to_tell": 1}, "mean_difference": -0.03, "mean_absolute_difference_as_percent_of_the_mean_size": 12.5, "mean_absolute_difference_in_changes_between_members_as_percent_of_their_mean_size": 100.0}}}, {"quantity": "the barrier, as the rise from the reactants to the highest of them, the top and the products, in eV", "methods_and_checks": ["Plane-wave PAW DFT. rev-vdW-DF2 made the structures and vibrations, from starts that learned potentials proposed, and r²SCAN+rVV10, optB88-vdW and RPBE are single points on those structures. optB88-vdW is close kin to rev-vdW-DF2, so their agreement shows little, and RPBE has no dispersion, so it binds large fragments too weakly. A star marks what is adsorbed. Each fragment is alone in its cell on a clean face, where a film that grows is crowded and rough. Energies are electronic, with no zero-point energy unless they say so. Against 15 barriers of small molecules on Ru, Rh, Ir and NiAl, derived from measurements (three are those of functionals that match molecular beams, one of them RPBE), the mean absolute error was 0.41 eV (46% of the mean size) in rev-vdW-DF2, 0.50 (55%) in r²SCAN+rVV10, 0.35 (39%) in optB88-vdW and 0.16 (18%) in RPBE. On average rev-vdW-DF2 put the 7 from the gas 0.56 eV (77%) too low, the 5 splittings on the surface 0.29 eV (31%) too low and the 3 recombinations 0.28 eV (22%) too high. In rev-vdW-DF2, 29 differences between them of over 0.2 eV (0.87 on average) were 58% off, and 86% had the right sign. So rev-vdW-DF2 missed our pass mark (0.2 eV and 25%, with differences under 50% off and 85% right in sign). RPBE met it. Trends between faces are barely tested. No measured case had a halogen, a precursor or a large ligand, or was on Mo or a silicide. In all 26 whole reactions that were checked against tabulated enthalpies (of metal halides, carbonyls and RuO₄), all four methods put the way from the gaseous precursor to the film too far uphill, by a mean 1.6 to 1.9 eV a molecule (47% to 57% of the mean size). Their spread doesn't show this error, and how it's shared among the steps is unknown."], "members": [{"member": "Al₃Ti(110)", "note": "Ti(CH3)Cl2* has a moment in r²SCAN+rVV10 that differs from rev-vdW-DF2's by over 2 μB, so that energy may include the slab's own magnetism. The top has a moment in r²SCAN+rVV10 that differs from rev-vdW-DF2's by over 2 μB, so that energy may include the slab's own magnetism.", "rev-vdW-DF2": 0.5, "r²SCAN+rVV10": 0.5, "optB88-vdW": 0.46, "RPBE": 0.63}, {"member": "γ-TiAl(110)", "note": "AlH(CH3)2Cl* is 0.19 eV higher in rev-vdW-DF2 in the lowest pose found with no bond past the usual limit. Ti(CH3)Cl2* has a moment, but r²SCAN+rVV10 would make the whole slab a magnet. So that method ran without spin, and its energy includes rev-vdW-DF2's change with spin, of -0.01 eV. Ti(CH3)Cl2* has a moment in RPBE that differs from rev-vdW-DF2's by over 2 μB, so that energy may include the slab's own magnetism.", "rev-vdW-DF2": 0.97, "r²SCAN+rVV10": 1.16, "optB88-vdW": 0.85, "RPBE": 0.99}], "agreement": {"margin": 0.05, "all methods but RPBE": {"on_each_member's_sign": {"agree": 2, "disagree": 0}, "on_each_pair's_order": {"agree": 1, "disagree": 0}}, "all methods": {"on_each_member's_sign": {"agree": 2, "disagree": 0}, "on_each_pair's_order": {"agree": 1, "disagree": 0}}, "r²SCAN+rVV10 against rev-vdW-DF2": {"on_each_member's_sign": {"agree": 2, "disagree": 0}, "on_each_pair's_order": {"agree": 1, "disagree": 0}, "mean_difference": 0.095, "mean_absolute_difference_as_percent_of_the_mean_size": 12.9, "mean_absolute_difference_in_changes_between_members_as_percent_of_their_mean_size": 40.4}, "optB88-vdW against rev-vdW-DF2": {"on_each_member's_sign": {"agree": 2, "disagree": 0}, "on_each_pair's_order": {"agree": 1, "disagree": 0}, "mean_difference": -0.08, "mean_absolute_difference_as_percent_of_the_mean_size": 10.9, "mean_absolute_difference_in_changes_between_members_as_percent_of_their_mean_size": 17.0}, "RPBE against rev-vdW-DF2": {"on_each_member's_sign": {"agree": 2, "disagree": 0}, "on_each_pair's_order": {"agree": 1, "disagree": 0}, "mean_difference": 0.075, "mean_absolute_difference_as_percent_of_the_mean_size": 10.2, "mean_absolute_difference_in_changes_between_members_as_percent_of_their_mean_size": 23.4}}}]}